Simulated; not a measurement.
{"formula": "TiAu2", "space_group": "I4/mmm", "property": "relaxed structure and ground state", "method": {"name": "revPBE", "program": "dft", "in_general": "The crystal is relaxed with density functional theory in a plane-wave PAW code, using revPBE, a GGA functional, with spin. DFT starts from a learned potential's guess (PET-MAD or PET-OMat) where that lies near the starting structure, and from the starting structure too where the guess goes far. A few collinear magnetic orders are tried wherever a moment survives, and the relaxation keeps the starting symmetry unless such an order lowers it. All this is at 0 K, for perfectly ordered crystals, without zero-point energy, spin–orbit coupling, a Hubbard U or long-range dispersion forces."}, "structure": {"cell": {"a": 3.483, "c": 8.67}, "sites": [["Ti", "2a", 0, 0, 0], ["Au", "4e", 0, 0, 0.3357]], "relaxed_in": "revPBE", "starting_structure": "a calculated one from the Materials Project", "before_relaxation": {"space_group": "I4/mmm", "cell": {"a": 3.437, "c": 8.579}, "sites": [["Ti", "2a", 0, 0, 0], ["Au", "4e", 0, 0, 0.3356]]}}, "values": {"volume_Å3_per_atom": 17.52, "density_g_per_cm3": 13.95, "formation_energy_eV_per_atom": -0.439, "band_gap_eV": 0.0, "magnetic_order": "antiferromagnetic", "net_spin_moment_μB_per_formula_unit": 0.0, "largest_atomic_spin_moment_μB": 0.52}, "notes_on_the_results": {"notes": ["Relaxed TiAu₂: space group I4/mmm, 3 atoms in the primitive cell, 17.52 Å³ per atom, 13.95 g/cm³", "Neighbours: Ti has 10 Au (8 at 2.84 and 2 at 2.91 Å) and 4 Ti at 3.48 Å. Au has 5 Ti (4 at 2.84 and 1 at 2.91 Å) and 5 Au (1 at 2.85 and 4 at 2.88 Å).", "Formation energy: −0.439 eV per atom, from hcp Ti (space group P6_3/mmc) and fcc Au (space group Fm-3m).", "Magnetism: antiferromagnetic, with no net moment. Spins are parallel out to 4.93 Å, and opposed in all of the Ti–Ti pairs at 4.99 Å and in none at 6.97 Å. The spins form alternating (001) layers, 4.3 Å apart. The moments within atomic spheres, whose radii are about 0.4 of each atom's shortest bond and so grow with it, are Ti ±0.52 μB.", "This is the lowest state found from five collinear starts. On the structure relaxed from parallel spins, rougher runs with fewer k-points give the states these energies in meV per Ti, by the share of Ti–Ti pairs that are opposed: this order (none at 3.48 Å and all at 4.99 Å), −12.0; parallel (0.3 μB on Ti), 0; half at 3.48 Å and half at 4.99 Å (0.4 μB on Ti), +8.0; no moments, +18.1. With the full k-points, and relaxed only where that promised a gain, this state lies 11.0 meV per Ti below parallel spins. This order promised next to none, so its structure is the one to which the parallel start relaxed.", "Band gap (revPBE): none, so it is a metal. The density of states at the Fermi level, averaged over about 0.1 eV, is 0.49 per eV per atom."]}, "run_times": {"this_calculation": ["revPBE single point, 6 runs: from 3 s (3 atoms, 200 k-points, spin-polarised) to 11 s (6 atoms, 2,000 k-points, spin-polarised) on 4 vCPUs (AMD EPYC), summing to 32 s.", "revPBE relaxation (3 atoms, 864 k-points, spin-polarised, 5 steps): 7 s on 4 vCPUs (AMD EPYC).", "revPBE relaxation (3 atoms, 4,000 k-points, spin-polarised, 3 steps): 11 s on 16 vCPUs (Intel Xeon).", "revPBE single point (6 atoms, 288 k-points, spin-polarised, light settings): 6 s on 4 vCPUs (AMD EPYC).", "revPBE single point with band energies (6 atoms, 2,000 k-points, bands at 205 k-points, spin-polarised): 9 s on 16 vCPUs (AMD EPYC).", "Together these used 8.3 vCPU-minutes."]}}